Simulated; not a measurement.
{"formula": "Ba2InReO6", "space_group": "Fm-3m", "property": "Bader charges", "method": {"name": "r²SCAN, with Bader's analysis of the density", "program": "our DFT code", "known_error": "In our tests on over 100 crystals, our DFT code's and VASP's mean charges of an element differed by 0.01 e in the median, and by about 0.3 e at most, in perchlorates, where our DFT code's match a calculation with all the electrons."}, "notes": ["A Bader charge is not an oxidation state: in a salt it's usually smaller, and in an alloy it also counts how the atoms share the space.", "Our own script averages the atoms' charges, and gives any maximum of the density on a bond between two like atoms of a non-metal or metalloid to those atoms.", "Electrons between the atoms, as in an electride, count as an atom's unless the density has a maximum there.", "The values leave out spin–orbit coupling.", "The remaining notes are on the crystal's structure and ground state.", "Without a U, r²SCAN can turn an insulating oxide or halide with moments into a metal.", "The magnetic orders were compared without spin–orbit coupling, which is strong on Re, and can change which is lowest.", "r²SCAN can give a metal moments that are too large, or that the real one lacks, and can choose the wrong order."], "caution": "The crystal's structure or ground state is in some doubt; see the notes after the results.", "values": {"mean_charges_e": {"Ba": 1.59, "In": 2.01, "Re": 2.53, "O": -1.29}, "mean_basin_volumes_Å3": {"Ba": 21.7, "In": 10.8, "Re": 10.1, "O": 12.6}}, "structure": {"cell": {"a": 8.245}, "sites": [["Ba", "8c", 0.25, 0.25, 0.25], ["In", "4a", 0, 0, 0], ["Re", "4b", 0.5, 0.5, 0.5], ["O", "24e", 0.2609, 0, 0]], "relaxed_in": "r²SCAN", "starting_structure": "a calculated one from the Materials Cloud three-dimensional crystals database, as copied in the data set Massive Atomic Diversity"}, "ground_state": {"method": "r²SCAN", "program": "our DFT code", "energy_above_hull_meV_per_atom": 8, "magnetic_order": "ferromagnetic"}, "notes_on_the_results": {"notes": ["The remaining notes are on the crystal's structure and ground state.", "The Re ions lie on a symmetry axis and, by a rough count from the net moment, may have their d level partly filled. Uniform strains that split it led to no clearly lower state, but no run started from a Jahn–Teller distortion that alternates from ion to ion. So r²SCAN could have missed a gap that needs such a distortion, or an order of the orbitals or charges."]}, "run_times": {"this_property": ["Our DFT code, r²SCAN single point with Bader charges (10 atoms, 864 k-points, spin-polarised): 34 s on 4 vCPUs (AMD EPYC)."]}}